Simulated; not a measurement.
{"formula": "BaCuSnSb", "space_group": "Cmcm", "property": "Mössbauer parameters", "of": {"nucleus": "121Sb"}, "method": {"name": "r²SCAN+rVV10", "program": "dft", "known_error": "In our tests its isomer shifts missed 16 measured ones by 0.5 mm/s on average, and its quadrupole couplings missed 83 measured ones of various elements, three of them Sb's, by 10% in the median."}, "notes": ["The parameters are for atoms at rest. Velocities are for the γ ray of 37.13 keV. The coupling is eQVzz, for the ground level's tabulated quadrupole moment Q of −543 mb (Stone, IAEA, INDC(NDS)-0833, 2021).", "The isomer shift is against InSb, from the density at the nucleus by a straight line that is fitted to the measured shifts of 16 sites. In our tests that line put InSb itself at +0.47 mm/s, and not at zero. How well it ranks similar crystals hasn't been tested.", "Spin–orbit coupling is left out, which can move the gradients at and beside Sn and Sb. In our tests it moved some heavy elements' by next to nothing, and Bi's in Bi₂Se₃ by over half.", "Where the asymmetry is near 1, the signs and Vzz's axis say little."], "structure": {"cell": {"a": 4.776, "b": 18.797, "c": 4.811}, "sites": [["Ba", "4c", 0, 0.1043, 0.25], ["Cu", "4c", 0, 0.3174, 0.25], ["Sn", "4c", 0, 0.7497, 0.25], ["Sb", "4c", 0, 0.4564, 0.25]], "relaxed_in": "r²SCAN+rVV10", "starting_structure": "a calculated one, made by putting other elements into a structure from the Materials Project or the Crystallography Open Database and relaxing it with the learned potential PET-OMat"}, "values": {"sites": {"Sb": {"isomer_shift_mm_per_s": -0.44, "quadrupole_coupling_mm_per_s": -14.82, "Vzz_1e21_V_per_m2": 33.8, "asymmetry": 0.96, "Vzz_axis": "along c"}}}, "ground_state": {"method": "r²SCAN+rVV10", "program": "dft", "energy_above_hull_meV_per_atom": 31, "magnetic_order": "none"}, "notes_on_the_results": {"notes": ["By Löwdin's projections, Sb's valence shell holds 1.59 s and 3.52 p electrons, of which the p orbital along the axis of Vzz holds 0.93 electrons, and the two across it 1.29 each on average. These counts move charge from anions to cations, so they compare only between sites with like neighbours, and to about 0.03 electron. In our tests such counts followed large changes of a gradient, but not always those of about 10%. In a few test crystals an s electron was worth about −19 mm/s of shift, and a p electron +1."]}, "run_times": {"this_property": ["r²SCAN+rVV10 single point with electric field gradients, 2 runs (8 atoms): 18 s (1,080 k-points) and 32 s (1,944 k-points) on 16 vCPUs (AMD EPYC).", "r²SCAN+rVV10 single point (8 atoms, 448 k-points): 50 s on 16 vCPUs (AMD EPYC).", "Together these used 27 vCPU-minutes."]}}